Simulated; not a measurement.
{"formula": "MgNi2O4", "space_group": "I4_1/a", "property": "surface energy and band edges", "of": {"face": "(1 1 0)", "termination": "half a plane of Mg, with O at 0.83 Å beneath it as cut"}, "method": {"name": "r²SCAN on a slab, with HSE06 for the band edges that are marked so", "program": "dft", "known_error": "Magnets with a gap are untested, and on ten faces of other crystals ionisation energies were on average 0.8 eV too low in r²SCAN and 0.4 eV off in HSE06, and up to 1.7 and 1.1 too low."}, "notes": ["The slab was started in the crystal's magnetic order, and no other was tried at the face.", "The moments are sizes, for each element's outermost atoms, however deep those lie. Each is within a sphere whose radius is about 0.4 of its atom's shortest bond, so a change in that bond at the face changes the value by that alone.", "The cut leaves half of one plane on each side, and a face that ends in a whole plane can have very different values.", "The cut breaks 12.0 Ni–O (1.87 to 2.11 Å) and 6.0 Mg–O (1.96 Å) bonds per nm², for the two new faces together.", "The slab's atoms weren't shaken in DFT, so any distortion that orders the orbitals at the face may have been missed. In our tests with a U on six faces whose ions have a choice of orbitals, shaking lowered two surface energies, by 12 and 23%.", "The slab is bare and stoichiometric. A learned potential (PET-OMat) chose its cut and starting positions, from which r²SCAN relaxed it, with its middle held. A reconstruction may have been missed.", "The remaining notes are on the crystal's structure and ground state.", "r²SCAN can choose the wrong magnetic order, or give one to a crystal that really has none."], "caution": "Some of these results are doubtful; see the notes after them.", "values": {"surface_energy_J_per_m2": 1.22, "ionisation_energy_eV": 5.13, "electron_affinity_eV": 4.89, "ionisation_energy_hse06_eV": 6.21, "electron_affinity_hse06_eV": 4.23, "gap_at_face_eV": 0.24, "tensile_surface_stress_averaged_over_directions_N_per_m": 1.5, "outer_atoms_move_out_from_slab_middle_A": {"Mg": -0.72}, "moment_within_spheres_of_topmost_atoms_μB": {"Ni": {"least": 0.8, "greatest": 1.54}}, "their_moment_within_spheres_in_the_crystal_μB": {"Ni": 0.84}}, "structure": {"origin_choice": 2, "cell": {"a": 5.855, "c": 8.057}, "sites": [["Mg", "4a", 0, 0.25, 0.125], ["Ni", "8d", 0, 0, 0.5], ["O", "16f", 0.0269, 0.0217, 0.7334]], "relaxed_in": "r²SCAN", "starting_structure": "a calculated one from the Materials Project", "slab": {"atoms": 140, "thickness_A": 20.7, "surface_cell": {"a": 8.06, "b": 8.28, "gamma": 90.0}}}, "ground_state": {"method": "r²SCAN", "program": "dft", "energy_above_hull_meV_per_atom": 22, "magnetic_order": "ferromagnetic"}, "notes_on_the_results": {"notes": ["Relaxing moves Mg atoms by up to 1.2 Å, so the values are of a face that has rearranged, and may no longer end as it was cut.", "The surface stress isn't converged with thickness: a thinner slab gives 2.1 N/m.", "In r²SCAN+U (U = 2.4 eV on Ni) the crystal has a gap of 0.37 eV. Here it's relaxed and cut without the U, which our slabs keep only for closed shells, or for magnets with a clear gap. The slab's d or f electrons may still have settled in other orbitals than the crystal's, which isn't checked directly.", "Another cut of this face gives 1.18 J/m², as the mean of its two sides.", "Another cut of this face gives 1.24 J/m², as the mean of its two sides.", "The remaining notes are on the crystal's structure and ground state.", "The crystal lies 22 meV per atom above another structure of this formula, one from our own calculations in space group Imma.", "The gap depends on the magnetic order: on the k-points of the final runs in r²SCAN, an order with opposed spins at +2.3 meV per Ni has a gap about 0.4 eV wider than the given order's.", "Without a U, the gap in r²SCAN of a compound with moments on an open d shell can be several times too narrow."]}, "run_times": {"this_property": ["The learned potential PET-OMat, first guess at the structure, which DFT may not use (14 atoms): 12 s on 4 vCPUs (Intel Xeon).", "The learned potential PET-OMat, screening and relaxations of candidate slabs, 4 runs: from 3.0 min (at most 96 atoms, 1 face) to 7.3 min (at most 96 atoms, 12 faces) on 16 vCPUs (AMD EPYC), summing to 19 min.", "r²SCAN single point, 33 runs (spin-polarised): from 24 s (42 atoms, 9 k-points, cell with vacuum) to 15 min (70 atoms, 100 k-points, cell with vacuum) on 16 vCPUs, summing to 2.1 h.", "r²SCAN single point, 2 runs (14 atoms, spin-polarised): 33 s (200 k-points) and 51 s (225 k-points) on 4 vCPUs (AMD EPYC).", "r²SCAN single point (140 atoms, 50 k-points, spin-polarised, cell with vacuum): 16 min on 32 vCPUs (Intel Xeon).", "r²SCAN relaxation in a fixed cell, 13 runs (spin-polarised, cell with vacuum): from 1.8 min (42 atoms, 16 k-points, 8 steps) to 23 min (140 atoms, 9 k-points, 14 steps) on 16 vCPUs (AMD EPYC), summing to 85 min.", "r²SCAN single point with band energies, 5 runs (spin-polarised, cell with vacuum): from 4.6 min (70 atoms, 25 k-points, bands at 38 k-points) to 15 min (140 atoms, 15 k-points, bands at 22 k-points) on 16 vCPUs (AMD EPYC), summing to 46 min.", "r²SCAN single point with band energies, 2 runs (14 atoms, bands at 1 k-point, spin-polarised): 11 s (4×4×4 k-mesh) and 13 s (5×5×5 k-mesh) on 4 vCPUs (AMD EPYC).", "HSE06 single point with band energies (14 atoms, 4×4×4 k-mesh, bands at 3 k-points, spin-polarised): 50 s on 16 vCPUs (AMD EPYC).", "HSE06 single point, 2 runs (42 atoms, spin-polarised, cell with vacuum): 32 min (9 k-points) and 2.1 h (16 k-points) on 16 vCPUs (AMD EPYC).", "HSE06 single point, 4 runs (84 atoms, spin-polarised, cell with vacuum): from 89 min (4 k-points) to 2.0 h (6 k-points) on 32 vCPUs (AMD EPYC), summing to 6.8 h.", "Together these used 343 vCPU-hours.", "These runs were for 6 cuts of its faces together."]}}